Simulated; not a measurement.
{"formula": "Al2P2Se6", "space_group": "R3", "property": "relaxed structure and formation energy", "method": {"name": "r²SCAN+rVV10", "program": "dft", "known_error": "On layered crystals in our tests, it missed measured formation enthalpies by 0.08 eV per atom and volumes by 1.9% on average. Its competing phases and elements may have used any of our builds. Put on one zero, their energies agreed within 0.13 meV per atom in nine of ten, but about one magnetic run in fifty ended in another state."}, "notes": ["A learned potential took the relaxation's first steps, and DFT finished it. No distortion of lower symmetry was looked for, except any that an order of spins or orbitals brings, so the crystal may be unstable against one.", "The hull is built from a list of measured and predicted phases of these elements, in the same method. Most of those were relaxed by a learned potential and then loosely by DFT, which in a few left the potential's cell as it was.", "A label such as Al1 counts that element's sites, in the structure's order.", "The formation energy is relative to fcc Al, black P (measured enthalpies usually start from red P or else from white P, which lies higher) and trigonal Se.", "Our list of phases has no other structure of this formula, so none was compared."], "caution": "Some of these results are doubtful; see the notes after them.", "values": {"formation_energy_eV_per_atom": -0.456, "energy_above_hull_meV_per_atom": 86, "cohesive_energy_eV_per_atom": 3.54, "band_gap_eV": 0.76, "gap_is_direct": false, "least_direct_gap_eV": 1.28, "density_g_per_cm3": 4.3, "volume_Å3_per_atom": 22.78, "magnetic_order": "none", "dimensions_of_bonding": 2, "is_polar": true, "nearest_neighbours_Å": {"P–Se": 2.26, "P–P": 2.3, "Al–Se": 2.48}, "neighbours": {"Al1": "6 Se (3 at 2.48 and 3 at 2.69 Å) [AlSe₆ octahedron, angles 87 to 95°]", "Al2": "6 Se (3 at 2.48 and 3 at 2.67 Å) [AlSe₆ octahedron, angles 88 to 95°]", "P1": "1 P at 2.30 Å and 3 Se at 2.46 Å", "P2": "3 Se at 2.26 Å and 1 P at 2.30 Å", "Se1": "1 P at 2.26 Å and 2 Al at 2.67 and 2.69 Å", "Se2": "1 P at 2.46 Å and 2 Al at 2.48 Å"}, "shortest_distances_of_other_pairs_Å": {"Al–Al": 3.71}, "lowest_mixture_of_other_formulas": [{"formula": "AlPSe4", "space_group": "P-42c", "share_of_atoms": 0.4, "formation_energy_eV_per_atom": -0.471, "structure_is_by_analogy": true}, {"formula": "Al2Se3", "space_group": "Pnma", "share_of_atoms": 0.333, "formation_energy_eV_per_atom": -0.996, "structure_is_by_analogy": true}, {"formula": "PSe", "space_group": "P2_1/c", "share_of_atoms": 0.267, "formation_energy_eV_per_atom": -0.082, "structure_is_from": "the Materials Project"}], "energy_above_that_mixture_meV_per_atom": 86}, "structure": {"cell": {"a": 6.424, "c": 19.122}, "sites": [["Al", "3a", 0, 0, 0], ["Al", "3a", 0, 0, 0.3334], ["P", "3a", 0, 0, 0.5826], ["P", "3a", 0, 0, 0.7029], ["Se", "9b", -0.0021, 0.6747, 0.7488], ["Se", "9b", 0.0492, 0.3335, 0.9237]], "relaxed_in": "r²SCAN+rVV10", "before_relaxation": {"source": "a calculated one from the Open Quantum Materials Database", "space_group": "R3", "cell": {"a": 6.479, "c": 20.737}, "sites": [["Al", "3a", 0, 0, 0], ["Al", "3a", 0, 0, 0.3338], ["P", "3a", 0, 0, 0.5888], ["P", "3a", 0, 0, 0.7002], ["Se", "9b", 0.0003, 0.6758, 0.7433], ["Se", "9b", 0.0495, 0.3341, 0.929]]}}, "notes_on_the_results": {"notes": ["Through its 6 Se, each Al shares edges with 3 Al, and corners with 6 P. Through its 3 Se, each P shares corners with 6 Al.", "The strongest bonds, judged by their lengths, form layers, and the shortest contact between those is Se–Se at 3.80 Å.", "The Al₂Se₃ in the mixture lies 5 meV per atom below a measured form, which is in space group Cc (COD 2310488).", "No moments survive from a start with parallel spins.", "The band gap is indirect, from a point near k = (0.2, 0.01, 1.47) to Γ. The least direct gap lies at a point near k = (0.15, 0.04, 0.11). Here k is in the reciprocal axes of the conventional cell.", "At its size, the gap in r²SCAN+rVV10 is typically 20 to 40% too narrow, by our tests, and can be under half the real one."]}, "run_times": {"relaxation_and_ground_state": ["The learned potential PET-MAD, first guess at the structure, which DFT may not use (10 atoms): 12 s on 4 vCPUs (AMD EPYC).", "r²SCAN+rVV10 single point (10 atoms, 50 k-points, spin-polarised): 18 s on 4 vCPUs (AMD EPYC).", "r²SCAN+rVV10 relaxation, 2 runs (10 atoms): 9 s (196 k-points, 2 steps) and 17 s (98 k-points, 11 steps) on 16 vCPUs (AMD EPYC).", "r²SCAN+rVV10 single point with band energies (10 atoms, 100 k-points, bands at 113 k-points): 9 s on 16 vCPUs (AMD EPYC).", "r²SCAN+rVV10 single point with band energies, 3 runs (10 atoms, 100 k-points): from 14 s (bands at 15 k-points) to 21 s (bands at 33 k-points) on 4 vCPUs (AMD EPYC), summing to 50 s.", "Together these used 15 vCPU-minutes."]}}